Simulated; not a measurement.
{"formula": "Y4O4Te3", "space_group": "Amm2", "property": "dielectric response", "method": {"name": "r²SCAN perturbation theory, at 0 K", "program": "dft", "known_error": "In our tests against measurements, in r²SCAN, electronic permittivities of main-group and closed-shell compounds were typically 4% too high (65 crystals)."}, "notes": ["In our tests on crystals that have gaps under 1.5 eV and no Pb or Bi, the electronic permittivity was up to 40% off.", "The indices and the reflectance, at normal incidence, hold well below the gap and above the vibrations, and the polarisability is by Clausius and Mossotti's relation. A single permittivity is a mean over directions, and the single index and the reflectance follow from the mean electronic permittivity. The principal indices are listed lowest first, and the birefringence is their spread.", "Tensors have x along a and y in the plane of a and b, and a Born tensor is that of the atom at its site's listed position, with a row for each direction of the field. An element's sites are numbered in the structure's order.", "The listed frequencies are harmonic, at Γ and transverse, with each degenerate set given once, and a negative one is imaginary. Stability away from Γ wasn't calculated.", "The values leave out spin–orbit coupling."], "caution": "Some of these results are doubtful; see the notes after them.", "values": {"static_permittivity": null, "electronic_permittivity": 11.3, "ionic_permittivity": null, "refractive_index": 3.36, "principal_refractive_indices": [2.363, 2.567, 4.66], "birefringence": 2.296, "reflectance_below_the_gap": 0.293, "electronic_polarisability_Å3_per_formula_unit": 41.3, "static_permittivity_tensor": null, "electronic_permittivity_tensor": [[21.7, 0, 0], [0, 6.59, 0], [0, 0, 5.59]], "born_charges_e": [{"site": "Y1", "mean": 4.5, "tensor": [[4.58, 0, 0], [0, 4.7, 0], [0, 0, 4.22]]}, {"site": "Y2", "mean": 4.07, "tensor": [[3.44, 0, 0], [0, 4.64, 0], [0, 0, 4.12]]}, {"site": "Y3", "mean": 4.11, "tensor": [[3.75, 0, -0.63], [0, 4.64, 0], [-0.43, 0, 3.93]]}, {"site": "O1", "mean": -2.88, "tensor": [[-2.42, 0, 0], [0, -3.4, 0], [0, 0, -2.84]]}, {"site": "O2", "mean": -2.96, "tensor": [[-3.09, 0, 0], [0, -3.05, 0], [0, 0, -2.74]]}, {"site": "O3", "mean": -2.96, "tensor": [[-2.86, 0, 0.97], [0, -3.15, 0], [0.42, 0, -2.88]]}, {"site": "Te1", "mean": -4.01, "tensor": [[-7.89, 0, 0], [0, -2.36, 0], [0, 0, -1.78]]}, {"site": "Te2", "mean": -0.5, "tensor": [[1.79, 0, 2.87], [0, -1.76, 0], [-0.1, 0, -1.54]]}], "infrared_active_frequencies_cm-1": [-15, 32, 76, 83, 87, 112, 114, 126, 141, 147, 153, 171, 187, 190, 193, 213, 245, 343, 351, 352, 357, 405, 409, 411, 422, 446, 479], "permittivity_that_each_adds": null, "other_optical_frequencies_cm-1": [69, 143, 406], "highest_polar_longitudinal_frequency_cm-1": 515}, "structure": {"cell": {"a": 8.764, "b": 3.943, "c": 12.937}, "sites": [["Y", "2a", 0, 0, 0], ["Y", "2b", 0.5, 0, 0.0174], ["Y", "4c", 0.2391, 0, 0.6583], ["O", "2a", 0, 0, 0.5751], ["O", "2b", 0.5, 0, 0.6037], ["O", "4c", 0.245, 0, 0.0743], ["Te", "2a", 0, 0, 0.2959], ["Te", "4c", 0.3409, 0, 0.3462]], "relaxed_in": "r²SCAN", "starting_structure": "a calculated one from the Alexandria database"}, "ground_state": {"method": "r²SCAN", "program": "dft", "energy_above_hull_meV_per_atom": 105, "magnetic_order": "none"}, "notes_on_the_results": {"notes": ["The least direct gap is only 0.77 eV in r²SCAN, whose gaps are usually too narrow, so the electronic permittivity and the figures that grow with it may be too large. In our tests r²SCAN's ε∞ was 7% above measurement in GaAs, but 29% in Cu₂O, whose band edge has d states.", "The static permittivity is too unsure to count as a result. A polar vibration, at 15i cm⁻¹, is too near zero to tell whether the crystal would distort, since for such a vibration a real frequency under 20 cm⁻¹ can't be told from an imaginary one. From the electrons and the real vibrations alone, the static permittivity would be 87.7 along a, 19.4 along b and 14.8 along c, with a mean of 40.6. That leaves out a polar vibration that came out imaginary or at zero, so a real crystal's value may be far higher for a field along that vibration's dipole.", "The lowest optical vibration's kinetic energy is 98% Te, and the highest one's 97% O.", "By site, the lowest vibration's kinetic energy is 70% Te1 and 28% Te2.", "The remaining notes are on the crystal's structure and ground state.", "At its size, the gap in r²SCAN is typically 20 to 40% too narrow, by our tests, and can be under half the real one."]}, "run_times": {"this_property": ["r²SCAN DFPT Γ-point phonons, permittivity and Born charges with their ground state (11 atoms, 240 k-points, 810-point k-mesh for the density and further k-points of its own for the field's response): 7.7 min on 16 vCPUs (Intel Xeon).", "r²SCAN DFPT Γ-point phonons with their ground state (11 atoms, 750 k-points): 4.7 min on 16 vCPUs (Intel Xeon).", "Together these used 3.3 vCPU-hours."]}}